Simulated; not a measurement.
{"formula": "Sr3ZnPtO6", "space_group": "R-3c", "property": "point defect", "of": {"defect": "Sr vacancy"}, "method": {"name": "r²SCAN supercell at one k-point, searched from several starting structures in PBEsol, corrected for its size, and set against HSE06's band edges", "program": "VASP 6.6.1, with our DFT code for the band edges and the permittivity, and pydefect 0.10.1 for the correction", "known_error": "This sort of defect wasn't checked systematically, but donors' levels deeper than 0.1 eV were 0.4 eV from measured ones on average, and anion vacancies' 0.6 eV, and localised holes were up to 0.8 eV too deep; formation energies were 0.5 eV off for Schottky and Frenkel pairs, nearly all in halides, and a like calculation of neutral oxygen vacancies was 0.8 eV off."}, "notes": ["Charges from +2 to −2 were calculated, in a supercell of 66 atoms whose images lie 9.6 Å apart. There, at one mean-value k-point, away from Γ, VASP relaxed 35 defect structures with PBEsol, and then, with r²SCAN, the best at each charge that the defect held. A relaxation stops, often at its first step in the second functional, once it is predicted to gain under 4 meV more in the first or 8 meV in the second, and that gain is counted. One that runs out of steps may have up to 50 meV left. The size correction (after Kumagai and Oba) uses a static permittivity of 12.9 to 13.5 by axis.", "In such a compound of Pt, HSE06's gap may be too wide as well as too narrow, and the levels' depths err with it. The edges' error also passes into the formation energies of charged states, and of those with a shallow or localised carrier.", "The remaining notes are on the crystal's structure and ground state.", "In our tests on compounds of Rh, Ir, Pd, Pt or Au with oxygen or a halogen, the gap in r²SCAN was typically 30 to 50% narrower than HSE06's, which may itself be too wide."], "caution": "Some of these results are doubtful; see the notes after them.", "values": {"host_band_gap_eV": 4.39, "stable_charges": [0, -1, -2], "further_charges_may_be_stable": true, "transition_levels": [{"charges": "0/-1", "above_valence_band_eV": null, "below_conduction_band_eV": null}, {"charges": "-1/-2", "above_valence_band_eV": 1.02, "below_conduction_band_eV": 3.38, "kind": "hole localised at the defect"}], "formation_energy_with_fermi_level_at_valence_band_top_eV": {"0": null, "-1": 3.65, "-2": 4.67}, "formation_energy_with_fermi_level_in_mid_gap_eV": 0.27, "growth_for_these_energies": {"favours_the_defect": "most", "chemical_potentials_from_elements_at_0_K_eV": {"Sr": -5.23}, "in_equilibrium_with": ["O₂ gas at 1000 K and 1 bar", "solid ZnO from the Materials Project", "solid SrPt₂O₄ (structure by analogy)"]}, "opposite_growth": {"chemical_potentials_from_elements_at_0_K_eV": {"Sr": -4.25}, "in_equilibrium_with": ["solid Sr₄PtO₆ from the Materials Project", "solid Pt₇Zn (structure by analogy)", "solid SrZnO₂ from the Materials Project"], "adds_to_formation_energy_eV": 0.98}, "unpaired_electrons": {"-1": 1, "-2": 0}, "capture_of_a_carrier": {"charge_before": -1, "captures": "electron", "zero_phonon_line_eV": 3.38, "relaxation_energy_eV": 0.72, "mean_phonon_energy_meV": 63, "huang_rhys_factor": 11.4, "classical_barrier_to_nonradiative_capture_eV": 2.48, "emission_peak_if_radiative_eV": 2.66, "emission_width_at_300_K_eV": 0.55}}, "structure": {"cell": {"a": 9.602, "c": 11.245}, "sites": [["Sr", "18e", 0.3644, 0, 0.25], ["Zn", "6a", 0, 0, 0.25], ["Pt", "6b", 0, 0, 0], ["O", "36f", 0.0202, 0.1727, 0.3861]], "relaxed_in": "r²SCAN", "starting_structure": "a measured one from the Crystallography Open Database"}, "ground_state": {"method": "r²SCAN", "program": "our DFT code", "energy_above_hull_meV_per_atom": 0, "magnetic_order": "none"}, "notes_on_the_results": {"notes": ["Aligned by the mean electrostatic potential, HSE06's valence-band top lies 0.88 eV below r²SCAN's, and its conduction-band bottom 0.47 eV above r²SCAN's, whose gap is 3.04 eV with the supercell's settings. These values leave out spin–orbit coupling, which narrows the ground state's gap by 0.07 eV. Unless it is said below, a deep level stays put while those edges move, so its depth changes by that edge's shift.", "The level (0/−1) isn't given: a further hole may well be held like the one before it, but this method can't show how deeply. At the level (−1/−2) the hole is localised on and around one Pt (one with 6 O neighbours). Its energy is taken from the orbital that it empties, in the distorted cell with that orbital filled, since r²SCAN would spread it out, and moves with the valence-band top from r²SCAN to HSE06. It isn't known whether the defect can turn positive.", "At a charge of −2, its 8 nearest O (at first 2.47 to 2.71 Å away) move about 0.15 Å outwards. At a charge of −1 the defect has the localised hole. 48% of its orbital is on one Pt, with 30% in all on two O nearby. The Pt's 6 bonds to O, of 2.03 Å, shorten by between 0.01 and 0.09 Å.", "At a charge of −1 the defect can capture an electron from the conduction-band bottom, which frees 3.38 eV. The atoms then move, by 1.9 amu^½ Å in mass-weighted distance, and give 0.72 eV to phonons, so the emission peaks at 2.66 eV. Of that relaxation, 0.32 eV is the correction for the cell's size, mostly for the ions' polarisation beyond it. The motion and its forces are only those within the cell. By the forces that set off that motion, the phonons' mean energy is 63 meV, and so the Huang–Rhys factor is 11. That makes the band 0.50 eV wide at half its height in the cold, and 0.55 eV at 300 K. The two states' parabolas cross 2.5 eV up, which is the classical barrier to capture without light. Any error in HSE06's gap passes into these energies. Stiff modes rule the phonons' mean energy, so the Huang–Rhys factor is a lower bound. The electron is taken from its band's edge, though by this method it first traps itself in this crystal, by 1.25 eV, which would lower the zero-phonon line by as much. In our tests in GaN, this method's emission peaks were 0.15 to 0.9 eV too low.", "At a charge of +1 at least one starting structure didn't settle, or rearranged the whole cell, and is left out. At a charge of 0 or above, the vacancy's holes can bond the anions around it in many ways. So further starting structures brought those anions together, or moved one towards the empty site. The most promising new structures, if any, were also relaxed in r²SCAN, and count where it finds them clearly lower. A still lower one isn't ruled out.", "These further numbers aren't settled. By r²SCAN's own states, at +2, 0 and −2, without the trapped one, (0/−2) lies 0.01 eV above the valence-band top.", "With the Fermi level at the conduction-band bottom, Zn on Sr's site and a distant vacancy of Zn together cost 0.8 eV less, so there this vacancy may turn into such a pair. By this method a hole also traps itself in the perfect crystal, by 0.35 eV, so no more than the rest of its depth binds it to the defect.", "These numbers aren't settled, and are only for information. With the Fermi level at the valence-band top, the formation energy came out at 3.51 eV or less at a charge of 0. A bound isn't a run's energy, but that of the next charge with a weakly bound carrier added.", "With the Fermi level at the valence-band top, the formation energy is 5.94 eV at a charge of +2. By these runs that charge is never stable, and in a larger cell the defect may not keep it.", "O₂ is taken as no richer than at 1000 K and 1 bar, and all else is at 0 K. With the Fermi level less than 2.06 eV below the conduction-band bottom its energy is below zero, so it would form until it had pushed the Fermi level back."]}, "run_times": {"this_property": ["Our DFT code, r²SCAN single point (22 atoms, 32 k-points): 11 s on 4 vCPUs (Intel Xeon).", "Our DFT code, HSE06 single point with band energies (22 atoms, 3×3×3 k-mesh, bands at 2 k-points): 35 s on 16 vCPUs (AMD EPYC).", "Our DFT code, r²SCAN single point with band energies (22 atoms, 80 k-points, bands at 4 k-points): 19 s on 4 vCPUs (Intel Xeon).", "Our DFT code, r²SCAN DFPT Γ-point phonons, permittivity and Born charges with their ground state (22 atoms, 32 k-points, further k-points of its own for the field's response): 57 s on 16 vCPUs (Intel Xeon).", "pydefect, finite-size charge corrections, 30 runs: 2 to 4 s each on 4 vCPUs (AMD EPYC), summing to 78 s.", "Its runs, timed or not, include those on the perfect crystal, and any on an element, but not those behind its hull of competing phases."]}}